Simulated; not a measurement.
{"property": "capture of carriers at a defect's level", "host": "diamond", "formula": "C", "space_group": "Fd-3m", "defect": "S on a site of C next to Sn on a site of C", "symbol": "S_C–Sn_C", "level": "(+2/+1)", "series": ["Capture at the levels of S_C–Sn_C in diamond", "Capture at the (+2/+1) level of S_C in diamond, alone and with a neighbouring defect", "Capture at the (+2/+1) level of Sn_C in diamond, alone and with a neighbouring defect"], "method": "Every value is calculated by DFT, and not measured, in our plane-wave PAW DFT code. Each is under its method's name: the screened hybrid HSE06; DD-r²SCAN, which is r²SCAN with a share of 1/ε∞ = 0.173 of unscreened exact exchange; the middle-range hybrid HISS; or plain r²SCAN, whose gap is too narrow. The cell has 216 sites, on r²SCAN's lattice, with a shifted 2×2×2 k-mesh and smooth cutoffs centred on 390 eV (HSE06, DD-r²SCAN, HISS and r²SCAN). Each charge's start came from a search of many sites, shapes and spins in r²SCAN and HSE06, on an earlier build. HSE06 relaxed those starts. To find two states that a downhill path joins, one charge's structure is then given the other charge and relaxed. Each method relaxed both states at those spins, and followed each along the line through the minima, with closed shells kept unpolarised. Lower electronic states were searched for at both minima's structures, and not at the other points. The points take a looser SCF tolerance than the default, which moved a test's energy by under 0.2 meV. Where the carrier leaves its orbital on the defect, the difference of the two curves is extended as a straight line. Levels have Kumagai and Oba's correction (Phys. Rev. B 89, 195205), and count from that method's own band edges. Cross-sections follow Alkauskas, Yan and Van de Walle (Phys. Rev. B 90, 075202), on each method's anharmonic curves. All take HSE06's electron–phonon coupling with the bands within 26 meV of the edge, uncorrected for the cell's charge, and a point charge's Sommerfeld factor at HSE06's harmonic mean mass. That analysis is by our own code. There is no spin–orbit coupling, dispersion term, vibrational entropy or narrowing of the gap by vibrations.", "lab_check": {"result": "This kind missed most of the marks that were set before it was compared with measurements. Only its levels passed. The figures are HSE06's, mostly for Si, Ge and GaN, and no gate oxide or silicon nitride was checked.", "levels": "Passed in HSE06 and DD-r²SCAN, and missed in the other two. 55 of 57 were found, and missed by 0.13 eV on average (10% of the gap), and by up to 0.67. DD-r²SCAN's missed by 0.13, HISS's by 0.18 and r²SCAN's by 0.28. Differences within a host missed by 0.14 eV, which is 90% of their mean size, though those over 0.2 eV had the right sign in 93% of pairs. The only three in oxides (Ga₂O₃ and ZnO) were all about 0.4 eV too shallow (34 to 71% of their depth). HSE06's gaps of GaN and AlN are 8% too narrow, and the other hybrids' 5 to 16% too wide. Oxides' gaps may be further off.", "relaxation_energies": "Missed. 20 were too large by 0.17 eV on average (53% of the measured mean), as an offset and not a factor, and the other hybrids' were larger still. In GaN about 0.07 eV of that comes from how the measured ones are defined. Changes within a host were good to 28%, and those over 0.1 eV had the right sign in 96% of pairs. Ten phonon energies were 37% too low, largely as they leave out the ions beyond the cell.", "light": "Missed. All 16 energies were too low, by 0.45 eV on average (17%; DD-r²SCAN's missed by 12% and HISS's by 11%) and by up to 1.3 in ZnO, though changes over 0.2 eV within a host all had the right sign. Ten widths in GaN were within 11% on average, but their order was unreliable.", "cross_sections": "Missed badly. 30 of 44 got a value. The 16 that release under three times their relaxation energy were off by a median factor of 10, and by up to 10⁵. The other 14 were off by a median factor of about 6,000, and by up to 10¹⁰ or more, nearly all too low, as were all 7 at attractive centres.", "barriers": "Missed. The cross-sections' own had a value for only 11, which missed by 0.02 eV on average, or as much as their size. Of the 16 classical barriers on the curves, 8 were under 0.1 eV, and the rest were 0.12 to 2.3 eV. So a high barrier or a small cross-section here doesn't show that the real capture is slow."}, "known_error": "A random sample, of 69 levels of 25 defects, was repeated in HSE06 in a cell about twice as large, at one k-point. In gaps over 2 eV the levels moved by 0.3% of the gap on average, the relaxation energies by 1.5% of their mean and the barriers by 5% of theirs. In narrower gaps those were 1.3%, 7% and 27%, the last mostly in a few cases. Cross-sections typically moved under twofold, but at worst by over 10⁵ (in Ge). By the later, fuller set of those repeats, about one in nine distances between the minima, and one in seven Huang–Rhys factors, moved by 10% or more. Searching 26 crossings in all coordinates changed their barriers by about 20% of their mean, and lowered 5 by over 0.1 eV. In a small cell, VASP's HSE06 repeated 172 sums of the two relaxation energies to 0.3% of their mean in the wider gaps, and to 0.5% in the narrower. In one more it ended in another electronic state, and was 55% higher. A barrier that rests on an extended curve is rough. Searching 61 defects again, with three times the random moves, found a lower state at 7 of their 183 stable charges (4%).", "definitions": "Q is the mass-weighted distance along the straight line from the higher charge's minimum (x = 0) to the lower's (x = 1). A charge's relaxation energy is its energy at the other's structure above its own minimum. Its phonon energy is from the cell's curvature along Q about that minimum, and its Huang–Rhys factor counts the phonons in its relaxation. A barrier on the curves is the least classical energy at which the two states meet, with the carrier at its band's edge. Tunnelling or a crossing off the line can make a real activation energy far lower, and a repulsive centre's field adds to it. Marcus's is (released − λ)²/4λ, for the mean relaxation energy λ, where the two are within twofold. A capture is inverted if it releases more than the final charge's relaxation energy. Light's energies are vertical ones, between the level and that band's edge. They're given where they lie in the gap and both charges keep the carrier on the defect, and don't show that it glows. A width is at half height, for a Gaussian. It takes one vibration along the line for all those in the cell, and so is narrower than they would give wherever soft and stiff ones both take part. A cross-section is for direct capture by many phonons alone, into one final structure, and is the coefficient over √(3kT/m), with the density-of-states mass. It leaves out capture through excited or hydrogen-like states, other vibrations, Auger capture and light, so a real one can be far larger. The carrier is taken to be in its band, though many oxides trap holes by themselves. A host's atom between the sites, with an empty site beside it, has sometimes just swung aside by about 1 Å, with its bonds whole. A small v is a vacancy.", "notes_with_values_in_HSE06_unless_they_name_another_method": ["Some of these results are doubtful; see the notes after them."], "band_gap_eV": {"HSE06": 5.29, "DD-r²SCAN": 5.59, "HISS": 6.02, "r²SCAN": 4.36}, "level_above_valence_band_eV": {"HSE06": 2.11, "DD-r²SCAN": 2.22, "HISS": 2.55, "r²SCAN": 1.56}, "distance_between_the_minima_u½Å": {"HSE06": 2.5, "DD-r²SCAN": 2.49, "HISS": 2.48, "r²SCAN": 2.48}, "longest_move_of_an_atom_Å": {"HSE06": 0.19, "DD-r²SCAN": 0.19, "HISS": 0.19, "r²SCAN": 0.19}, "states": [{"charge": 2, "net_spin_μB": 0, "structure_in_HSE06": "One S lies on a 4-fold site of C, with 3 C at 1.68 Å and 1 Sn at 2.13 Å. One Sn lies 0.33 Å from a 4-fold site of C, with 6 C at 1.85 to 2.37 Å and 1 S at 2.13 Å. Those two atoms are 2.13 Å apart.", "relaxation_energy_eV": {"HSE06": 0.52, "DD-r²SCAN": 0.53, "HISS": 0.54, "r²SCAN": 0.51}, "phonon_energy_meV": {"HSE06": 28, "DD-r²SCAN": 28, "HISS": 28, "r²SCAN": 28}, "Huang_Rhys_factor": {"HSE06": 19.0, "DD-r²SCAN": 19.0, "HISS": 19.0, "r²SCAN": 18.0}}, {"charge": 1, "net_spin_μB": 1, "structure_in_HSE06": "One Sn lies on a 4-fold site of C, with 6 C at 1.87 to 2.51 Å and 1 S at 2.12 Å. Those two atoms are 2.12 Å apart.", "relaxation_energy_eV": {"HSE06": 0.77, "DD-r²SCAN": 0.79, "HISS": 0.81, "r²SCAN": 0.74}, "phonon_energy_meV": {"HSE06": 33, "DD-r²SCAN": 33, "HISS": 34, "r²SCAN": 32}, "Huang_Rhys_factor": {"HSE06": 24.0, "DD-r²SCAN": 24.0, "HISS": 24.0, "r²SCAN": 23.0}}], "electron_capture": {"reaction": "S_C–Sn_C(+2) + e⁻ → S_C–Sn_C(+1)", "centre": "attractive", "energy_released_eV": {"HSE06": 3.19, "DD-r²SCAN": 3.37, "HISS": 3.47, "r²SCAN": 2.79}, "barrier_rests_on_an_extended_curve_in": "HSE06, DD-r²SCAN, HISS and r²SCAN", "Marcus's_barrier_eV": {"HSE06": "over 2.5", "DD-r²SCAN": "over 2.5", "HISS": "over 2.5", "r²SCAN": 1.88}, "emitted_light_eV": {"HSE06": 2.41, "DD-r²SCAN": 2.58, "HISS": 2.66, "r²SCAN": 2.05}, "its_width_at_0_K_eV": {"HSE06": 0.39, "DD-r²SCAN": 0.39, "HISS": 0.41, "r²SCAN": 0.37}, "absorbed_light_that_frees_the_carrier_eV": {"HSE06": 3.7, "DD-r²SCAN": 3.9, "HISS": 4.01, "r²SCAN": 3.31}, "doubts_on_the_cross_section": "In HSE06 the capture releases over three times its relaxation energy, where one vibration gives far too little, and other routes usually take over. An attractive centre often captures much faster through its hydrogen-like states.", "direct_multiphonon_cross_section_at_300_K_cm²": {"HSE06": "under 1e-24", "DD-r²SCAN": "under 1e-24", "HISS": "under 1e-24", "r²SCAN": "under 1e-24"}, "in_HSE06": {"coupling_eV_per_u½Å": 0.027, "coupling_taken_at": "S_C–Sn_C(+1)", "Sommerfeld_factor_at_300_K": 34.0}}, "hole_capture": {"reaction": "S_C–Sn_C(+1) + h⁺ → S_C–Sn_C(+2)", "centre": "repulsive", "energy_released_eV": {"HSE06": 2.11, "DD-r²SCAN": 2.22, "HISS": 2.55, "r²SCAN": 1.56}, "barrier_on_the_curves_eV": {"HSE06": "not found, as the level stops moving", "DD-r²SCAN": "not found, as the level stops moving", "HISS": "not found, as the level stops moving", "r²SCAN": "not found, as the level stops moving"}, "Marcus's_barrier_eV": {"HSE06": 0.83, "DD-r²SCAN": 0.93, "HISS": 1.3, "r²SCAN": 0.35}, "emitted_light_eV": {"HSE06": 1.59, "DD-r²SCAN": 1.69, "HISS": 2.01, "r²SCAN": 1.05}, "its_width_at_0_K_eV": {"HSE06": 0.24, "DD-r²SCAN": 0.24, "HISS": 0.25, "r²SCAN": 0.24}, "absorbed_light_that_frees_the_carrier_eV": {"HSE06": 2.88, "DD-r²SCAN": 3.01, "HISS": 3.36, "r²SCAN": 2.31}, "no_cross_section": "The curves give none."}, "agreement_between_methods": {"the_level_lies": {"in the gap's lower half": "HSE06, DD-r²SCAN, HISS and r²SCAN"}, "the_electron's_capture_is": {"inverted": "HSE06, DD-r²SCAN, HISS and r²SCAN"}, "the_hole's_capture_is": {"inverted": "HSE06, DD-r²SCAN, HISS and r²SCAN"}, "range_of_λ_among_the_hybrids_as_percent_of_its_mean": 5}, "atoms_in_HSE06": {"orbital_that_takes_the_carrier": "By Löwdin's projections at x = 0.5 and one k-point, which can make like atoms differ, it has 24% on S1 (mostly s), 15% on C1 (mostly p), 15% on C2 (mostly p), 15% on C3 (mostly p) and 8% on Sn1 (mostly p), and 4% on the half of the atoms that is furthest from the defect.", "bonds_and_near_distances_that_change_most_Å_from_+2_to_+1": ["C8–Sn1 2.372 → 2.508", "C9–Sn1 2.372 → 2.508", "C7–Sn1 2.372 → 2.508", "C2–S1 1.678 → 1.719", "C1–S1 1.678 → 1.719", "C3–S1 1.678 → 1.719"], "columns": "atom | place at x = 0, in Å from the defect's middle | move to x = 1, in Å | moments at x = 0 and 1, in μB", "nearest_atoms": ["S1 | 0.62 -0.62 0.62 | 0.11 -0.11 0.10 | 0.00 0.27", "Sn1 | -0.62 0.62 -0.62 | 0.11 -0.11 0.11 | 0.00 0.03", "C1 | 1.49 -1.49 -0.52 | 0.01 -0.01 -0.07 | 0.00 0.13", "C2 | -0.52 -1.49 1.49 | -0.07 -0.01 0.01 | 0.00 0.13", "C3 | 1.49 0.52 1.49 | 0.01 0.07 0.01 | 0.00 0.13", "C4 | -1.53 -0.72 -1.53 | 0.00 0.03 0.00 | 0.00 0.00", "C5 | -1.53 1.53 0.72 | 0.00 0.00 -0.03 | 0.00 0.00", "C6 | 0.72 1.53 -1.53 | -0.03 0.00 0.00 | 0.00 0.00", "C7 | -2.29 0.38 -2.29 | 0.01 0.01 0.01 | 0.00 0.00", "C8 | -0.38 2.29 -2.29 | -0.01 -0.01 0.01 | 0.00 0.00", "C9 | -2.29 2.29 -0.38 | 0.01 -0.01 -0.01 | 0.00 0.00"]}, "curves_in_HSE06": {"columns": "x | Q in u½Å | the cell's energy in eV above its own minimum, of S_C–Sn_C(+2) | of S_C–Sn_C(+1). Brackets mark a point that the curve leaves out, as one charge's electrons are changing their state there or before it, and a dash one that wasn't obtained.", "points": ["-1.97 | -4.92 | 2.614 | –", "-1.48 | -3.69 | 1.414 | –", "-1.00 | -2.49 | 0.617 | –", "-0.51 | -1.27 | 0.153 | (1.420)", "0.00 | 0.00 | 0.000 | 0.771", "0.25 | 0.62 | 0.034 | 0.440", "0.50 | 1.25 | 0.135 | 0.198", "0.75 | 1.87 | 0.296 | 0.050", "1.00 | 2.50 | 0.516 | 0.000", "1.42 | 3.55 | 1.013 | 0.141", "1.87 | 4.66 | 1.726 | 0.599", "2.33 | 5.81 | 2.685 | 1.399", "2.81 | 7.02 | 3.975 | 2.603"]}, "host_crystal": {"primitive_cell_Å": ["0.0000 1.7799 -1.7799", "-1.7799 -1.7799 0.0000", "0.0000 1.7799 1.7799"], "supercell_matrix": [[-3, 0, 3], [-3, 0, -3], [-3, -6, -3]], "nearest_image_Å": 10.7, "means_over_directions_in_r²SCAN": {"optical_permittivity": 5.78, "static_permittivity": 5.78}, "masses_of_one_band_and_valley_in_HSE06": {"electron": {"density_of_states": 0.48, "harmonic_mean": 0.37}, "hole": {"density_of_states": 0.61, "harmonic_mean": 0.33}}}, "notes_on_the_results": {"notes_with_values_in_HSE06_unless_they_name_another_method": ["In the search for starts this pair at +2 and +1 lay above its separated parts at every Fermi level, so there it isn't bound, and would last only while they can't move.", "In HSE06, DD-r²SCAN, HISS and r²SCAN the level stops moving along the line before it reaches the valence band. An excited state, which an extended curve may follow, or other motions could still take it there, so this doesn't show that holes are captured slowly."]}, "run_times": ["HSE06 relaxation and search for lower electronic states in our DFT code, 3 runs (216 atoms): 22 to 27 s each on one H100.", "HSE06 in our DFT code: both charges' relaxations, the points of both curves, and the searches for lower electronic states (216 atoms): 216 s on one H100.", "HSE06 relaxation of the perfect supercell, and band edges in the primitive cell, in our DFT code (216 atoms): 9 s on one H200.", "HSE06 electron–phonon couplings with the band edges in our DFT code (216 atoms): 117 s on one H100.", "DD-r²SCAN in our DFT code: both charges' relaxations, the points of both curves, and the searches for lower electronic states (216 atoms): 189 s on one H100.", "DD-r²SCAN relaxation of the perfect supercell, and band edges in the primitive cell, in our DFT code (216 atoms): 15 s on one H200.", "HISS in our DFT code: both charges' relaxations, the points of both curves, and the searches for lower electronic states (216 atoms): 308 s on one H100.", "HISS relaxation of the perfect supercell, and band edges in the primitive cell, in our DFT code (216 atoms): 27 s on one H200.", "r²SCAN in our DFT code: both charges' relaxations, the points of both curves, and the searches for lower electronic states (216 atoms): 1,032 s on 32 vCPUs (AMD EPYC 9755).", "r²SCAN relaxation of the perfect supercell, and band edges in the primitive cell, in our DFT code (216 atoms): 27 s on 32 vCPUs (Intel Xeon)."]}